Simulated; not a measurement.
{"formula": "CdAt2", "space_group": "P-3m1", "property": "refractive index and optical absorption", "method": {"name": "r²SCAN+rVV10 by independent particles, moved to HSE06's gap, without excitons, local fields, phonons or spin–orbit coupling", "program": "dft", "known_error": "In our tests on 54 crystals with direct gaps over 1.2 eV, it missed the refractive index measured below the gap by 3% on average, while Abbe numbers were about a quarter too high, and absorption near the edge was often only half the measured."}, "notes": ["Local fields would lower the index and the absorption most for light polarised perpendicular to its layers. In our tests on four layered semiconductors, that index less the one within the layers was 0.2 to 0.6 too high, so a large birefringence may be half the real one, and a small one many times too small or of the wrong sign.", "The onsets share the error of HSE06's gap. We have no test against measurement on compounds of Po or At, and in our tests on 56 of Tl, Pb or Bi, HSE06 without spin–orbit coupling missed the measured gap by 0.5 eV on average, and was usually too wide.", "The remaining notes are on the crystal's structure and ground state.", "Nearly all the compounds of At from which the hull is built are copies of like elements' compounds, so a missing competing phase is likelier than usual.", "Spin–orbit coupling, left out unless a result names it, is strong in At. In our r²SCAN tests it raised four astatides' formation energies by 0.2 eV per At atom, lowered KAtF₄'s by as much, and narrowed the astatides' gaps by up to 0.9 eV.", "The gap in r²SCAN+rVV10 is typically 20 to 30% too narrow, by our tests.", "With spin–orbit coupling a gap in r²SCAN+rVV10 is usually too narrow, so it needn't be nearer the real one than the gap without."], "caution": "Some of these results are doubtful; see the notes after them.", "structure": {"cell": {"a": 4.35, "c": 7.065}, "sites": [["Cd", "1a", 0, 0, 0], ["At", "2d", "1/3", "2/3", 0.2534]], "relaxed_in": "r²SCAN+rVV10", "starting_structure": "a guess, made by putting other elements into another crystal's structure, with its cell estimated from like compounds, by learned potentials and a fit to DFT's volumes"}, "values": {"refractive_index_at_long_wavelengths": 2.5, "electronic_permittivity": 6.24, "refractive_index_at_589_nm": 2.75, "refractive_index_at_589_nm_by_polarisation": {"across c": 2.75, "along c": 2.74}, "birefringence_at_long_wavelengths": 0.02, "birefringence_at_589_nm": 0.011, "abbe_number": null, "onset_of_direct_absorption_at_1_per_μm_eV": 2.38, "onset_above_band_gap_eV": 0.24, "onset_of_direct_absorption_at_10_per_μm_eV": 3.01, "direct_absorption_at_589_nm_per_μm": 0, "efficiency_of_an_ideal_solar_cell_0.5_μm_thick_by_direct_absorption_percent": 13.0}, "ground_state": {"method": "r²SCAN+rVV10", "program": "dft", "energy_above_hull_meV_per_atom": 0, "magnetic_order": "none"}, "notes_on_the_results": {"notes": ["Every transition is moved up by 0.33 eV, which makes the least direct gap 2.34 eV, as in HSE06. The band gap in HSE06 is 2.14 eV, and without phonons nothing is absorbed between the two.", "The transition across r²SCAN+rVV10's least direct gap, at Γ, is allowed: its Kane energy 2|p|²/m is 4.22 eV, as a mean over polarisations (0.00 across c and 13 along c). That is summed over the 3 transitions within about 0.03 eV of the lowest. Another strong transition lies only 0.08 eV higher, and isn't counted.", "The polarisations' onsets lie close together: their spread, from where one reaches 1 per μm to where all do, is 0.06 eV.", "Up to 9 eV, the mean ε₂, smoothed by 0.1 eV, has peaks of 8.2 at 4.1 eV, 10 at 5.8 eV and 6.6 at 6.9 eV.", "The mean index rises by 0.2695 from 656 to 486 nm, for an Abbe number of 6.5, which doesn't count, since the crystal absorbs at or near those wavelengths.", "Sunlight (AM1.5G) offers 11.7 mA/cm² above the band gap of 2.14 eV, of which a film 500 nm thick on a mirror, with no reflection at its front, absorbs 7.7 by direct transitions. With only the radiative loss of a perfect absorber with that gap, a film's efficiency would be 13.0%.", "Spin–orbit coupling, which is left out, narrows the least direct gap by 0.92 eV, and may move the onsets by as much. The absorption at 589 nm could then be much stronger. A solar cell's efficiency could be far from this one."]}, "run_times": {"this_property": ["HSE06 single point with band energies (3 atoms, 108 k-points, bands at 4 k-points): 24 s on 16 vCPUs (Intel Xeon).", "r²SCAN+rVV10 single point with independent-particle optics, 2 runs (3 atoms, 196 k-points): 15 s (1 k-point for the optics, 8 empty bands) and 6.0 min (21 empty bands, k·p interpolation between the k-points) on 4 vCPUs (Intel Xeon).", "Together these used 31 vCPU-minutes."]}}